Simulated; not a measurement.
{"formula": "Pr2AuP3", "space_group": "Pnma", "property": "surface energy and work function", "of": {"face": "(1 0 0)", "termination": "P, with Pr at 0.48 Å and P at 1.42 Å beneath it as cut"}, "method": {"name": "r²SCAN on a slab", "program": "our DFT code"}, "notes": ["The cut isn't flat, but goes round some atoms.", "The cut breaks 17.4 Pr–P (2.96 to 3.12 Å) and 2.9 P–P (2.19 Å) bonds per nm², besides 2.9 Au–P (3.00 Å) contacts, for the two new faces together.", "The slab is bare and stoichiometric. A learned potential (PET-OMat) chose its cut and starting positions, from which r²SCAN relaxed it.", "The values leave out spin–orbit coupling.", "The remaining notes are on the crystal's structure and ground state.", "Pr is calculated as trivalent, with its 4f electrons held in the core, so their moment and levels are left out. Its PAW file is pslibrary's, regenerated with an added f projector that was set by agreement with VASP.", "The ground state's values with spin–orbit coupling are our DFT code's without it, plus the changes that VASP finds in r²SCAN, since our DFT code can't add it with our PAW files that hold 4f electrons in the core."], "caution": "Some of these results are doubtful; see the notes after them.", "values": {"surface_energy_J_per_m2": null, "work_function_eV": null}, "structure": {"cell": {"a": 7.793, "b": 4.217, "c": 16.391}, "sites": [["Pr", "4c", 0.0917, 0.25, 0.2064], ["Pr", "4c", 0.2356, 0.25, 0.4791], ["Au", "4c", -0.0034, 0.25, 0.6433], ["P", "4c", 0.036, 0.25, 0.9048], ["P", "4c", 0.2031, 0.25, 0.7975], ["P", "4c", 0.3857, 0.25, 0.0918]], "relaxed_in": "r²SCAN", "starting_structure": "a measured one from the Crystallography Open Database", "slab": {"atoms": 48, "thickness_A": 15.6, "surface_cell": {"a": 4.22, "b": 16.39, "gamma": 90.0}}}, "ground_state": {"method": "r²SCAN", "program": "our DFT code", "energy_above_hull_meV_per_atom": 40, "magnetic_order_without_4f_moments": "none"}, "notes_on_the_results": {"notes": ["More than 3.5 Å below the face, neighbouring atoms move 0.5 Å against each other as the slab relaxes, so it may no longer be a piece of this crystal. So its figures are unreliable, and none is given as a value."], "on_the_method": {"known_error": "None applies, since it gives no value."}}, "run_times": {"this_property": ["The learned potential PET-OMat, first guess at the structure, which DFT may not use (24 atoms): 12 s on 4 vCPUs (AMD EPYC).", "The learned potential PET-OMat, screening and relaxations of candidate slabs, 5 runs: from 59 s (at most 112 atoms, 1 face) to 6.9 min (at most 112 atoms, 13 faces) on 16 vCPUs, summing to 13 min.", "Our DFT code, r²SCAN relaxation in a fixed cell, 5 runs (cell with vacuum): from 43 s (24 atoms, 45 k-points, 8 steps) to 3.3 min (48 atoms, 27 k-points, 7 steps) on 16 vCPUs (Intel Xeon), summing to 7.5 min.", "Our DFT code, r²SCAN single point, 8 runs: from 32 s (24 atoms, 91 k-points, cell with vacuum) to 1.8 min (48 atoms, 52 k-points, cell with vacuum) on 16 vCPUs (Intel Xeon), summing to 8.6 min.", "Together these used 7.7 vCPU-hours.", "These runs were for 5 cuts of its faces together."]}}